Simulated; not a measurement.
{"material": "NiGe on CdTe(001)", "family": "semiconductors under one contact", "design": {"semiconductor": "CdTe", "face": "(001)", "contact": "NiGe"}, "name": "NiGe on CdTe(001)", "semiconductor": "CdTe", "semiconductor_face": "(001)", "contact": "NiGe", "contact_structure": "MnP type", "contact_space_group": "Pnma", "spin": "none, so any magnetic order is left out", "terminating_element": null, "segregated_element": null, "method": "Periodic cells of alternating semiconductor and contact, each with two interfaces and its own orientation of the contact, which takes the strain. The learned potential PET-MAD chose each cell's endings and arrangement. Our DFT code then relaxed all but the semiconductor's middle in r²SCAN (PAW, 480 eV). A barrier joins r²SCAN's Fermi level to the bulk's HSE06 band edges through the electrostatic potential in that middle, with spin–orbit coupling in the valence edge. It and the interface energy are means of the cell's two interfaces. The interface energy is against the bulk semiconductor and the strained contact, whose strain energy is the learned potential's, at the chemical potentials given, which are in the middle of any range that is left free, and against the pure element for any added atoms. That with no reservoir has each cell at the potentials that favour it least, of those that the two crystals allow. A relaxation has settled once its forces are under 0.12 eV/Å and the next step promises under 0.03 eV, or once they are under 0.35 eV/Å and two steps have gained under 0.03 eV.", "check_against_measurements": {"summary": "The calculated electron barriers were compared with 84 published values, for cleanly laid metals and a few silicides on 16 semiconductors, and their difference between two semiconductors under one contact was 0.42 eV off (root mean square), or 0.38 eV without two partly finished cases. Diamond, SiC, GaN and ZnO were then set aside, as their barriers had been 0.6 to 1.2 eV off in separate checks of changing the contact, and on the other eleven it was 0.30 eV off, against 0.58 eV for predicting none, with barriers that were 0.16 eV too low on average, and nearly 0.4 eV on ZnS, ZnTe and CdTe. The difference between two contacts on one III–V crystal was worse than predicting none, and so was that between two nitrides or other such compounds on Si or Ge. On Ge, counting a later comparison, six of the seven contacts that were calculated under 0.35 eV measure 0.49 to 0.60. The ordered alloys, InAs, GaSb, AlSb, AlP, BP, BAs, BeTe, CdSe, the polar faces of CdS, compound contacts on any of these but Si and Ge, hole barriers, interface energies and the effect of changing the face are unchecked.", "properties": {"electron barrier": {"bar": "missed, with an error in a change of 0.42 eV, against a bar of 0.40 and 1.50 for predicting no change, once two partly finished cases are counted", "least_change_taken_as_resolved": "0.45 eV"}}, "failed": {"a barrier's change between two contacts on one III–V crystal": "an error in a change of 0.22 eV, against a bar of 0.40 and 0.17 for predicting no change", "a barrier's change between two nitrides or other such compounds on Si or Ge": "an error in a change of 0.36 eV, against a bar of 0.40 and 0.26 for predicting no change"}}, "notes": ["every interface is clean and at 0 K; the search lets the outer 3 to 4 Å of each crystal mix, which for a reactive metal can take up most or all of the contact, as that may be only 11 Å thick", "the search is short and can miss the lowest arrangement, and the barriers have no image lowering or band bending", "the k-mesh is shifted to leave out the zone's centre, so states at a band's very edge aren't sampled; a negative barrier means that the Fermi level lies in the band, and its size is rough", "VASP supplied the band edges' small steps from the k-mesh to the true extrema, and the spin–orbit shift"], "caution": "Some of these results are doubtful; see the notes after them.", "electron_barrier_eV": 0.54, "hole_barrier_eV": 0.7, "hse06_band_gap_eV": 1.24, "interface_energy_J_per_m2": 1.15, "interface_energy_with_no_reservoir_J_per_m2": 1.56, "values_are": "means over the cells", "cells_without_a_result": 0, "barrier_standard_error_eV": 0.09, "barrier_standard_error_is": "from the difference between a cell's two interfaces", "chemical_potentials_against_the_elements_eV": {"Cd": -0.57, "Te": -0.57, "Ni": -0.26, "Ge": -0.26}, "cells": [{"contact_face": "(001)", "contact_strains_percent": [0.2, -2.3], "area_angstrom2": 107.6, "formula": "Cd35Ge48Ni60Te42", "electron_barrier_eV": 0.5, "hole_barrier_eV": 0.74, "interface_energy_J_per_m2": 1.13, "rough_electron_barriers_at_the_semiconductors_upper_and_lower_faces_from_the_field_in_its_middle_eV": [0.38, 0.63], "k_mesh": [4, 4, 1], "largest_force_eV_per_angstrom": 0.089, "relaxation_settled": true, "thickest_mixed_layer_angstrom": 0.0, "contact_atoms": 108, "contact_atoms_over_3.6_angstrom_from_the_semiconductors": 72, "structure_from_the_learned_potential": {"lattice_angstrom": [[4.639, 9.278, 0.0], [-9.278, 4.639, 0.0], [-4.09, -0.189, 38.285]], "species": ["Ni", "Ni", "Ni", "Ni", "Ni", "Ni", "Ge", "Ge", "Ge", "Ge", "Ge", "Ge", "Ge", "Ge", "Ge", "Ge", "Ge", "Ge", "Ni", "Ni", "Ni", "Ni", "Ni", "Ni", "Ni", "Ni", "Ni", "Ni", "Ni", "Ni", "Te", "Te", "Te", "Te", "Te", "Cd", "Te", "Cd", "Cd", "Cd", "Cd", "Te", "Te", "Te", "Te", "Te", "Cd", "Cd", "Cd", "Cd", "Cd", "Te", "Te", "Te", "Te", "Te", "Cd", "Cd", "Cd", "Cd", "Cd", "Te", "Te", "Te", "Te", "Te", "Cd", "Cd", "Cd", "Cd", "Cd", "Te", "Te", "Te", "Te", "Te", "Cd", "Cd", "Cd", "Cd", "Cd", "Te", "Te", "Te", "Te", "Te", "Cd", "Cd", "Cd", "Cd", "Cd", "Te", "Te", "Te", "Te", "Te", "Cd", "Cd", "Cd", "Cd", "Te", "Te", "Cd", "Te", "Te", "Te", "Te", "Ni", "Ni", "Ni", "Ni", "Ni", "Ni", "Ni", "Ni", "Ni", "Ni", "Ni", "Ni", "Ge", "Ge", "Ge", "Ge", "Ge", "Ge", "Ge", "Ge", "Ge", "Ge", "Ge", "Ge", "Ni", "Ni", "Ni", "Ni", "Ni", "Ni", "Ni", "Ni", "Ni", "Ni", "Ni", "Ni", "Ge", "Ge", "Ge", "Ge", "Ge", "Ge", "Ge", "Ge", "Ge", "Ge", "Ge", "Ge", "Ni", "Ni", "Ni", "Ni", "Ni", "Ni", "Ni", "Ni", "Ni", "Ni", "Ni", "Ni", "Ge", "Ge", "Ge", "Ge", "Ge", "Ge", "Ge", "Ge", "Ge", "Ge", "Ge", "Ge", "Ni", "Ni", "Ni", "Ni", "Ni", "Ni"], "cartesian_positions_angstrom": [[3.702, 9.658, -15.779], [-0.952, 11.978, -15.766], [-2.537, 8.913, -15.714], [-4.07, 5.836, -15.697], [0.536, 3.496, -15.698], [2.105, 6.62, -15.683], [-0.377, 9.76, -15.027], [-6.639, 9.03, -14.959], [-3.494, 3.591, -14.988], [-8.124, 5.912, -14.985], [-1.976, 6.702, -14.919], [-5.011, 12.093, -14.962], [2.216, 10.398, -14.238], [-2.349, 12.685, -14.095], [-5.462, 6.507, -13.926], [-3.91, 9.621, -13.921], [0.729, 7.305, -13.891], [-0.839, 4.15, -13.884], [-1.775, 10.477, -13.346], [-4.907, 4.248, -13.272], [2.855, 8.273, -13.283], [-0.343, 1.869, -13.259], [-3.386, 7.404, -13.128], [1.258, 5.091, -13.132], [-7.225, 5.372, -12.887], [-5.733, 8.588, -12.824], [0.601, 9.472, -12.846], [-4.023, 11.737, -12.823], [-2.672, 2.926, -12.821], [-1.077, 6.255, -12.765], [-7.795, 7.537, -11.701], [-6.108, 10.872, -11.662], [-1.502, 8.563, -11.641], [-3.086, 5.096, -11.589], [2.73, 10.067, -11.392], [-0.221, 11.498, -11.284], [-7.317, 3.768, -10.974], [-4.422, 8.184, -10.664], [0.246, 5.551, -10.564], [-4.47, 4.747, -8.972], [-0.042, 0.017, -9.018], [0.015, 11.399, -8.297], [0.08, 7.2, -8.331], [-4.635, 7.29, -8.014], [-0.064, 2.641, -8.227], [-4.693, 11.335, -8.15], [2.266, 6.934, -6.578], [-2.299, 2.298, -6.553], [-2.086, 6.949, -6.57], [-2.364, 11.584, -6.597], [-7.153, 6.976, -6.504], [2.32, 9.278, -4.92], [-2.32, 4.639, -4.92], [-2.32, 9.278, -4.92], [-6.959, 4.639, -4.92], [-6.959, 9.278, -4.92], [-4.639, 9.278, -3.28], [0.0, 0.0, -3.28], [0.0, 4.639, -3.28], [0.0, 9.278, -3.28], [-4.639, 4.639, -3.28], [-4.639, 11.598, -1.64], [0.0, 2.32, -1.64], [0.0, 6.959, -1.64], [0.0, 11.598, -1.64], [-4.639, 6.959, -1.64], [-2.32, 6.959, 0.0], [-2.32, 11.598, 0.0], [-6.959, 6.959, 0.0], [2.32, 6.959, 0.0], [-2.32, 2.32, 0.0], [-2.32, 9.278, 1.64], [-6.959, 4.639, 1.64], [-6.959, 9.278, 1.64], [2.32, 9.278, 1.64], [-2.32, 4.639, 1.64], [0.0, 4.639, 3.28], [0.0, 9.278, 3.28], [-4.639, 4.639, 3.28], [-4.639, 9.278, 3.28], [0.0, 0.0, 3.28], [0.0, 6.959, 4.92], [0.0, 11.598, 4.92], [-4.639, 6.959, 4.92], [-4.639, 11.598, 4.92], [0.0, 2.32, 4.92], [-6.949, 7.167, 6.488], [2.318, 7.006, 6.577], [-2.291, 2.207, 6.561], [-2.291, 7.079, 6.599], [-2.313, 11.427, 6.523], [1.985, 9.283, 8.224], [-7.172, 4.678, 7.946], [1.979, 4.679, 8.219], [-2.063, 9.292, 8.392], [-2.252, 4.618, 8.29], [-4.714, 9.548, 8.926], [-4.816, 4.41, 9.277], [4.408, 9.214, 9.516], [-1.428, 4.539, 11.017], [-4.54, 11.472, 11.163], [0.869, 8.792, 11.745], [-2.052, 10.283, 11.872], [-3.316, 7.205, 11.994], [1.364, 4.916, 12.034], [-0.314, 1.521, 11.984], [-4.901, 3.87, 12.064], [0.204, 10.898, 13.187], [-1.208, 8.123, 13.2], [-5.811, 10.395, 13.176], [-2.835, 4.921, 13.174], [-4.349, 13.26, 13.182], [-7.536, 7.254, 13.166], [-0.538, 3.766, 13.483], [2.507, 9.795, 13.587], [1.072, 6.94, 13.64], [-5.107, 6.059, 13.614], [-2.007, 12.268, 13.744], [-3.598, 9.078, 13.759], [-2.612, 2.804, 14.259], [-5.739, 8.266, 14.27], [-1.032, 5.97, 14.28], [-7.26, 5.203, 14.267], [-4.103, 11.329, 14.423], [0.432, 9.056, 14.577], [2.498, 6.112, 15.308], [4.018, 9.188, 15.292], [0.852, 3.061, 15.297], [-0.598, 11.521, 15.392], [-2.155, 8.411, 15.407], [-3.705, 5.338, 15.346], [-1.227, 2.134, 16.038], [0.346, 5.284, 16.063], [-5.848, 4.505, 16.042], [-4.332, 7.552, 16.055], [1.928, 8.307, 16.116], [-2.73, 10.639, 16.122], [-5.059, 11.82, 16.657], [-0.435, 9.509, 16.749], [-6.655, 8.713, 16.582], [-1.98, 6.389, 16.632], [-8.182, 5.658, 16.572], [-3.512, 3.316, 16.617], [-2.926, 12.712, 17.319], [1.732, 10.362, 17.356], [-4.508, 9.567, 17.322], [0.164, 7.255, 17.366], [-6.045, 6.497, 17.327], [-1.375, 4.167, 17.32], [2.789, 7.887, 18.359], [-1.891, 10.226, 18.385], [1.221, 4.79, 18.315], [-3.429, 7.111, 18.313], [-0.316, 1.717, 18.303], [-4.958, 4.042, 18.304], [-4.346, 13.423, 19.033], [0.285, 11.088, 19.03], [-5.923, 10.275, 19.035], [-1.281, 7.969, 19.037], [-7.457, 7.205, 19.043], [-2.807, 4.886, 19.04], [-2.039, 12.262, 19.597], [2.614, 9.925, 19.608], [-3.609, 9.126, 19.598], [1.05, 6.808, 19.609], [-5.132, 6.042, 19.607], [-0.494, 3.725, 19.6], [-4.208, 11.386, 20.25], [0.46, 9.05, 20.274], [-5.737, 8.26, 20.331], [-1.096, 5.952, 20.334], [-7.269, 5.198, 20.342], [-2.637, 2.872, 20.326], [4.04, 9.22, 21.312], [-0.603, 11.541, 21.283], [2.466, 6.091, 21.306], [-2.176, 8.406, 21.288], [0.928, 3.021, 21.319], [-3.704, 5.33, 21.326], [1.898, 8.334, 21.962], [-2.756, 10.668, 21.89], [0.322, 5.238, 22.046], [-4.32, 7.531, 22.05], [-1.208, 2.176, 22.036], [-5.845, 4.487, 22.064]]}, "structure_relaxed_in_r2scan": {"lattice_angstrom": [[4.639, 9.278, 0.0], [-9.278, 4.639, 0.0], [-4.109, -0.187, 38.262]], "species": ["Ni", "Ni", "Ni", "Ni", "Ni", "Ni", "Ge", "Ge", "Ge", "Ge", "Ge", "Ge", "Ge", "Ge", "Ge", "Ge", "Ge", "Ge", "Ni", "Ni", "Ni", "Ni", "Ni", "Ni", "Ni", "Ni", "Ni", "Ni", "Ni", "Ni", "Te", "Te", "Te", "Te", "Te", "Cd", "Te", "Cd", "Cd", "Cd", "Cd", "Te", "Te", "Te", "Te", "Te", "Cd", "Cd", "Cd", "Cd", "Cd", "Te", "Te", "Te", "Te", "Te", "Cd", "Cd", "Cd", "Cd", "Cd", "Te", "Te", "Te", "Te", "Te", "Cd", "Cd", "Cd", "Cd", "Cd", "Te", "Te", "Te", "Te", "Te", "Cd", "Cd", "Cd", "Cd", "Cd", "Te", "Te", "Te", "Te", "Te", "Cd", "Cd", "Cd", "Cd", "Cd", "Te", "Te", "Te", "Te", "Te", "Cd", "Cd", "Cd", "Cd", "Te", "Te", "Cd", "Te", "Te", "Te", "Te", "Ni", "Ni", "Ni", "Ni", "Ni", "Ni", "Ni", "Ni", "Ni", "Ni", "Ni", "Ni", "Ge", "Ge", "Ge", "Ge", "Ge", "Ge", "Ge", "Ge", "Ge", "Ge", "Ge", "Ge", "Ni", "Ni", "Ni", "Ni", "Ni", "Ni", "Ni", "Ni", "Ni", "Ni", "Ni", "Ni", "Ge", "Ge", "Ge", "Ge", "Ge", "Ge", "Ge", "Ge", "Ge", "Ge", "Ge", "Ge", "Ni", "Ni", "Ni", "Ni", "Ni", "Ni", "Ni", "Ni", "Ni", "Ni", "Ni", "Ni", "Ge", "Ge", "Ge", "Ge", "Ge", "Ge", "Ge", "Ge", "Ge", "Ge", "Ge", "Ge", "Ni", "Ni", "Ni", "Ni", "Ni", "Ni"], "cartesian_positions_angstrom": [[3.715, 9.657, -15.746], [-0.947, 11.985, -15.735], [-2.538, 8.906, -15.696], [-4.056, 5.85, -15.682], [0.54, 3.49, -15.66], [2.119, 6.631, -15.645], [-0.337, 9.738, -15.059], [-6.587, 9.015, -14.961], [-3.435, 3.581, -15.03], [-8.075, 5.885, -15.001], [-1.926, 6.678, -14.928], [-4.946, 12.083, -14.969], [2.176, 10.424, -14.27], [-2.35, 12.708, -14.084], [-5.465, 6.518, -13.94], [-3.915, 9.636, -13.92], [0.724, 7.324, -13.89], [-0.843, 4.153, -13.879], [-1.76, 10.478, -13.428], [-4.872, 4.261, -13.37], [2.874, 8.301, -13.371], [-0.354, 1.844, -13.34], [-3.367, 7.395, -13.195], [1.285, 5.096, -13.203], [-7.233, 5.385, -12.866], [-5.718, 8.589, -12.808], [0.605, 9.485, -12.828], [-4.016, 11.768, -12.792], [-2.678, 2.922, -12.8], [-1.069, 6.258, -12.759], [-7.821, 7.562, -11.726], [-6.125, 10.898, -11.692], [-1.516, 8.596, -11.667], [-3.111, 5.115, -11.611], [2.727, 10.077, -11.454], [-0.257, 11.539, -11.371], [-7.328, 3.804, -10.939], [-4.455, 8.126, -10.678], [0.221, 5.628, -10.59], [-4.51, 4.709, -8.978], [-0.013, 0.001, -8.942], [0.016, 11.36, -8.294], [0.074, 7.223, -8.31], [-4.648, 7.253, -8.021], [-0.077, 2.635, -8.23], [-4.704, 11.306, -8.134], [2.257, 6.936, -6.57], [-2.313, 2.301, -6.555], [-2.101, 6.948, -6.576], [-2.36, 11.587, -6.603], [-7.166, 6.976, -6.509], [2.32, 9.278, -4.92], [-2.32, 4.639, -4.92], [-2.32, 9.278, -4.92], [-6.959, 4.639, -4.92], [-6.959, 9.278, -4.92], [-4.639, 9.278, -3.28], [0.0, 0.0, -3.28], [0.0, 4.639, -3.28], [0.0, 9.278, -3.28], [-4.639, 4.639, -3.28], [-4.639, 11.598, -1.64], [0.0, 2.32, -1.64], [0.0, 6.959, -1.64], [0.0, 11.598, -1.64], [-4.639, 6.959, -1.64], [-2.32, 6.959, 0.0], [-2.32, 11.598, 0.0], [-6.959, 6.959, 0.0], [2.32, 6.959, 0.0], [-2.32, 2.32, 0.0], [-2.32, 9.278, 1.64], [-6.959, 4.639, 1.64], [-6.959, 9.278, 1.64], [2.32, 9.278, 1.64], [-2.32, 4.639, 1.64], [0.0, 4.639, 3.28], [0.0, 9.278, 3.28], [-4.639, 4.639, 3.28], [-4.639, 9.278, 3.28], [0.0, 0.0, 3.28], [0.0, 6.959, 4.92], [0.0, 11.598, 4.92], [-4.639, 6.959, 4.92], [-4.639, 11.598, 4.92], [0.0, 2.32, 4.92], [-6.953, 7.172, 6.489], [2.316, 6.996, 6.59], [-2.297, 2.21, 6.565], [-2.3, 7.07, 6.599], [-2.316, 11.428, 6.531], [1.982, 9.284, 8.221], [-7.168, 4.678, 7.943], [1.98, 4.671, 8.234], [-2.068, 9.284, 8.381], [-2.249, 4.612, 8.289], [-4.712, 9.533, 8.935], [-4.815, 4.456, 9.295], [4.41, 9.242, 9.506], [-1.506, 4.44, 11.051], [-4.568, 11.492, 11.16], [0.851, 8.785, 11.792], [-2.092, 10.307, 11.929], [-3.383, 7.235, 12.042], [1.33, 4.926, 12.084], [-0.348, 1.532, 12.0], [-4.947, 3.881, 12.08], [0.186, 10.903, 13.169], [-1.234, 8.129, 13.184], [-5.816, 10.378, 13.161], [-2.853, 4.932, 13.168], [-4.358, 13.268, 13.16], [-7.525, 7.243, 13.145], [-0.54, 3.776, 13.582], [2.495, 9.767, 13.655], [1.074, 6.963, 13.72], [-5.096, 6.041, 13.698], [-2.02, 12.257, 13.823], [-3.599, 9.091, 13.839], [-2.634, 2.811, 14.254], [-5.749, 8.259, 14.288], [-1.066, 5.99, 14.282], [-7.269, 5.207, 14.286], [-4.128, 11.343, 14.416], [0.375, 9.084, 14.593], [2.534, 6.091, 15.318], [4.054, 9.169, 15.302], [0.897, 3.039, 15.292], [-0.565, 11.513, 15.416], [-2.131, 8.393, 15.437], [-3.663, 5.312, 15.369], [-1.231, 2.146, 15.999], [0.334, 5.288, 16.027], [-5.85, 4.513, 16.036], [-4.343, 7.545, 16.054], [1.923, 8.308, 16.068], [-2.74, 10.648, 16.096], [-5.063, 11.817, 16.689], [-0.442, 9.506, 16.797], [-6.672, 8.706, 16.615], [-2.0, 6.388, 16.697], [-8.189, 5.675, 16.605], [-3.522, 3.326, 16.687], [-2.903, 12.707, 17.309], [1.759, 10.351, 17.343], [-4.486, 9.549, 17.312], [0.19, 7.238, 17.359], [-6.01, 6.48, 17.335], [-1.347, 4.156, 17.311], [2.756, 7.902, 18.346], [-1.924, 10.244, 18.382], [1.194, 4.808, 18.318], [-3.464, 7.122, 18.341], [-0.347, 1.725, 18.305], [-4.987, 4.06, 18.33], [-4.347, 13.413, 18.99], [0.291, 11.082, 18.986], [-5.914, 10.278, 18.987], [-1.275, 7.969, 18.992], [-7.465, 7.206, 18.986], [-2.799, 4.882, 19.003], [-2.039, 12.256, 19.62], [2.618, 9.916, 19.623], [-3.603, 9.128, 19.625], [1.056, 6.812, 19.629], [-5.132, 6.038, 19.655], [-0.497, 3.721, 19.616], [-4.249, 11.406, 20.232], [0.428, 9.066, 20.258], [-5.774, 8.278, 20.294], [-1.12, 5.969, 20.304], [-7.308, 5.217, 20.303], [-2.668, 2.883, 20.296], [4.058, 9.217, 21.306], [-0.577, 11.53, 21.265], [2.484, 6.07, 21.296], [-2.153, 8.387, 21.271], [0.95, 3.011, 21.294], [-3.664, 5.312, 21.325], [1.892, 8.328, 21.899], [-2.767, 10.669, 21.811], [0.303, 5.241, 21.991], [-4.346, 7.522, 21.98], [-1.218, 2.197, 21.972], [-5.85, 4.511, 21.98]]}}, {"contact_face": "(001)", "contact_strains_percent": [3.0, -4.9], "area_angstrom2": 107.6, "formula": "Cd35Ge60Ni72Te40", "electron_barrier_eV": 0.55, "hole_barrier_eV": 0.69, "interface_energy_J_per_m2": 1.16, "k_mesh": [4, 2, 1], "largest_force_eV_per_angstrom": 0.098, "relaxation_settled": true, "thickest_mixed_layer_angstrom": 0.0, "contact_atoms": 132, "contact_atoms_over_3.6_angstrom_from_the_semiconductors": 96, "structure_from_the_learned_potential": {"lattice_angstrom": [[4.639, 4.639, 0.0], [-13.917, 9.278, 0.0], [-6.916, 4.254, 40.135]], "species": ["Ni", "Ni", "Ni", "Ni", "Ni", "Ni", "Ge", "Ge", "Ge", "Ge", "Ge", "Ge", "Ge", "Ge", "Ge", "Ge", "Ge", "Ge", "Ni", "Ni", "Ni", "Ni", "Ni", "Ni", "Ni", "Ni", "Ni", "Ni", "Ni", "Ni", "Te", "Te", "Te", "Cd", "Cd", "Te", "Te", "Cd", "Cd", "Cd", "Te", "Te", "Te", "Te", "Te", "Cd", "Cd", "Cd", "Cd", "Cd", "Te", "Te", "Te", "Te", "Te", "Cd", "Cd", "Cd", "Cd", "Cd", "Te", "Te", "Te", "Te", "Te", "Cd", "Cd", "Cd", "Cd", "Cd", "Te", "Te", "Te", "Te", "Te", "Cd", "Cd", "Cd", "Cd", "Cd", "Te", "Te", "Te", "Te", "Te", "Cd", "Cd", "Cd", "Cd", "Cd", "Te", "Te", "Te", "Te", "Te", "Cd", "Cd", "Cd", "Te", "Te", "Cd", "Cd", "Te", "Te", "Te", "Ni", "Ni", "Ni", "Ni", "Ni", "Ni", "Ni", "Ni", "Ni", "Ni", "Ni", "Ni", "Ge", "Ge", "Ge", "Ge", "Ge", "Ge", "Ge", "Ge", "Ge", "Ge", "Ge", "Ge", "Ni", "Ni", "Ni", "Ni", "Ni", "Ni", "Ni", "Ni", "Ni", "Ni", "Ni", "Ni", "Ge", "Ge", "Ge", "Ge", "Ge", "Ge", "Ge", "Ge", "Ge", "Ge", "Ge", "Ge", "Ni", "Ni", "Ni", "Ni", "Ni", "Ni", "Ni", "Ni", "Ni", "Ni", "Ni", "Ni", "Ge", "Ge", "Ge", "Ge", "Ge", "Ge", "Ge", "Ge", "Ge", "Ge", "Ge", "Ge", "Ni", "Ni", "Ni", "Ni", "Ni", "Ni", "Ni", "Ni", "Ni", "Ni", "Ni", "Ni", "Ge", "Ge", "Ge", "Ge", "Ge", "Ge", "Ge", "Ge", "Ge", "Ge", "Ge", "Ge", "Ni", "Ni", "Ni", "Ni", "Ni", "Ni"], "cartesian_positions_angstrom": [[-2.874, 5.656, -15.367], [-9.059, 7.214, -15.348], [3.348, 4.037, -15.315], [-6.698, 9.447, -15.304], [0.992, 1.772, -15.319], [-0.523, 7.903, -15.304], [-5.159, 5.593, -14.649], [-9.063, 9.518, -14.613], [-2.853, 7.934, -14.61], [1.018, 4.086, -14.612], [-1.326, 1.726, -14.607], [-6.714, 11.756, -14.546], [-1.644, 4.39, -13.915], [-11.776, 9.86, -13.737], [-5.462, 8.182, -13.644], [-9.374, 12.129, -13.619], [0.609, 6.772, -13.605], [-8.077, 6.183, -13.563], [-7.717, 8.457, -13.049], [2.254, 2.926, -13.028], [-0.168, 0.502, -13.011], [-3.881, 4.473, -13.03], [-1.747, 6.613, -12.997], [-5.677, 10.4, -12.908], [-6.032, 6.206, -12.584], [-3.527, 8.797, -12.521], [0.14, 4.749, -12.465], [-9.882, 10.127, -12.438], [-1.985, 2.601, -12.459], [-7.366, 12.586, -12.415], [-5.975, 4.021, -11.419], [2.488, 4.915, -11.314], [-7.59, 10.27, -11.228], [-9.419, 7.662, -11.162], [0.331, 2.504, -11.089], [-2.135, 4.802, -11.072], [-11.641, 9.691, -10.601], [-4.658, 9.226, -10.232], [-4.4, 4.522, -8.99], [4.217, 4.57, -8.881], [-9.271, 6.855, -8.394], [-4.607, 7.124, -8.187], [-0.062, 2.566, -8.161], [0.055, 6.569, -8.205], [-9.314, 11.289, -8.142], [-6.958, 11.612, -6.615], [-2.192, 6.976, -6.551], [-7.012, 6.968, -6.601], [2.304, 2.308, -6.541], [-2.412, 2.329, -6.498], [-11.598, 9.278, -4.92], [-2.32, 9.278, -4.92], [-6.959, 9.278, -4.92], [2.32, 4.639, -4.92], [-2.32, 4.639, -4.92], [-4.639, 9.278, -3.28], [0.0, 4.639, -3.28], [-4.639, 4.639, -3.28], [-9.278, 9.278, -3.28], [0.0, 0.0, -3.28], [-9.278, 6.959, -1.64], [0.0, 6.959, -1.64], [-4.639, 6.959, -1.64], [-9.278, 11.598, -1.64], [0.0, 2.32, -1.64], [-2.32, 6.959, 0.0], [2.32, 2.32, 0.0], [-2.32, 2.32, 0.0], [-6.959, 6.959, 0.0], [-6.959, 11.598, 0.0], [-2.32, 9.278, 1.64], [2.32, 4.639, 1.64], [-2.32, 4.639, 1.64], [-6.959, 9.278, 1.64], [-11.598, 9.278, 1.64], [0.0, 4.639, 3.28], [-9.278, 9.278, 3.28], [0.0, 0.0, 3.28], [-4.639, 4.639, 3.28], [-4.639, 9.278, 3.28], [0.0, 6.959, 4.92], [-9.278, 11.598, 4.92], [0.0, 2.32, 4.92], [-4.639, 6.959, 4.92], [-9.278, 6.959, 4.92], [2.329, 2.15, 6.447], [-6.964, 6.94, 6.662], [-6.961, 11.612, 6.628], [-2.327, 2.458, 6.461], [-2.318, 6.924, 6.613], [2.408, 4.626, 7.867], [-11.344, 9.317, 8.205], [-2.616, 4.601, 8.206], [-6.962, 9.286, 8.364], [-2.3, 9.224, 8.384], [-0.06, 4.358, 9.075], [0.124, 0.314, 9.386], [-4.63, 9.175, 10.088], [-9.72, 11.816, 10.882], [0.658, 6.451, 11.067], [-7.566, 9.843, 11.128], [-6.34, 4.263, 11.164], [-3.794, 6.188, 11.194], [-10.19, 7.86, 11.309], [-0.042, 2.468, 11.379], [4.518, 4.68, 12.37], [-1.531, 6.49, 12.45], [-5.297, 10.32, 12.454], [-4.023, 3.971, 12.496], [2.25, 2.507, 12.502], [-8.063, 7.711, 12.588], [-3.759, 8.097, 12.86], [-2.138, 2.1, 12.969], [-7.546, 12.028, 12.963], [-9.694, 9.917, 12.991], [-5.633, 6.098, 13.023], [0.365, 4.612, 13.016], [-7.889, 5.646, 13.48], [-6.007, 8.354, 13.54], [-1.975, 4.439, 13.601], [-12.05, 9.74, 13.58], [-9.796, 12.181, 13.829], [0.272, 6.802, 13.922], [-0.817, 0.924, 14.518], [-2.435, 7.132, 14.567], [-6.212, 10.969, 14.559], [1.464, 3.254, 14.594], [-4.646, 4.804, 14.667], [-8.59, 8.68, 14.636], [-0.863, 3.24, 15.275], [-4.745, 7.161, 15.29], [-10.922, 8.654, 15.303], [-8.515, 10.974, 15.309], [1.553, 5.556, 15.347], [-6.957, 4.78, 15.372], [-8.958, 6.74, 15.953], [1.078, 1.308, 15.937], [-2.717, 5.222, 15.978], [-6.634, 9.063, 15.96], [3.406, 3.673, 16.013], [-0.509, 7.501, 16.061], [-6.636, 6.747, 16.652], [-10.5, 10.593, 16.63], [-0.417, 5.149, 16.663], [-4.306, 9.057, 16.637], [-8.176, 12.911, 16.667], [-2.763, 2.882, 16.665], [-1.672, 8.732, 17.641], [-10.154, 7.932, 17.554], [-0.101, 2.515, 17.547], [-3.975, 6.407, 17.541], [-7.834, 10.259, 17.564], [2.205, 4.864, 17.606], [-3.957, 4.072, 18.262], [-7.833, 7.931, 18.258], [2.231, 2.513, 18.246], [-1.641, 6.373, 18.252], [-5.502, 10.25, 18.251], [-0.099, 0.197, 18.256], [-5.868, 6.028, 18.938], [-9.761, 9.858, 18.914], [0.279, 4.424, 18.93], [-3.605, 8.301, 18.935], [-7.432, 12.179, 18.926], [-2.009, 2.152, 18.936], [-8.222, 6.006, 19.601], [-12.098, 9.877, 19.598], [-2.047, 4.472, 19.617], [-5.921, 8.343, 19.615], [-9.773, 12.194, 19.6], [0.282, 6.775, 19.6], [-4.692, 4.795, 20.533], [-8.57, 8.664, 20.523], [1.498, 3.239, 20.52], [-2.365, 7.101, 20.509], [-6.227, 10.972, 20.52], [-0.827, 0.931, 20.525], [-7.042, 4.783, 21.192], [-10.912, 8.662, 21.192], [-0.832, 3.27, 21.202], [-4.685, 7.139, 21.195], [-8.56, 11.008, 21.191], [1.472, 5.57, 21.2], [-8.95, 6.741, 21.87], [1.09, 1.327, 21.87], [-2.763, 5.199, 21.881], [-6.641, 9.053, 21.869], [3.408, 3.66, 21.872], [-0.461, 7.508, 21.871], [-6.6, 6.701, 22.521], [-10.492, 10.596, 22.525], [-0.434, 5.178, 22.583], [-4.312, 9.044, 22.572], [-8.189, 12.922, 22.571], [-2.768, 2.863, 22.533], [-1.667, 8.717, 23.471], [-10.174, 7.939, 23.455], [-0.104, 2.526, 23.474], [-3.964, 6.376, 23.486], [-7.835, 10.266, 23.451], [2.21, 4.853, 23.49], [-3.99, 4.024, 24.146], [-7.813, 7.901, 24.079], [2.228, 2.513, 24.126], [-1.621, 6.408, 24.17], [-5.515, 10.256, 24.156], [-0.106, 0.203, 24.177]]}, "structure_relaxed_in_r2scan": {"lattice_angstrom": [[4.639, 4.639, 0.0], [-13.917, 9.278, 0.0], [-6.921, 4.265, 40.138]], "species": ["Ni", "Ni", "Ni", "Ni", "Ni", "Ni", "Ge", "Ge", "Ge", "Ge", "Ge", "Ge", "Ge", "Ge", "Ge", "Ge", "Ge", "Ge", "Ni", "Ni", "Ni", "Ni", "Ni", "Ni", "Ni", "Ni", "Ni", "Ni", "Ni", "Ni", "Te", "Te", "Te", "Cd", "Cd", "Te", "Te", "Cd", "Cd", "Cd", "Te", "Te", "Te", "Te", "Te", "Cd", "Cd", "Cd", "Cd", "Cd", "Te", "Te", "Te", "Te", "Te", "Cd", "Cd", "Cd", "Cd", "Cd", "Te", "Te", "Te", "Te", "Te", "Cd", "Cd", "Cd", "Cd", "Cd", "Te", "Te", "Te", "Te", "Te", "Cd", "Cd", "Cd", "Cd", "Cd", "Te", "Te", "Te", "Te", "Te", "Cd", "Cd", "Cd", "Cd", "Cd", "Te", "Te", "Te", "Te", "Te", "Cd", "Cd", "Cd", "Te", "Te", "Cd", "Cd", "Te", "Te", "Te", "Ni", "Ni", "Ni", "Ni", "Ni", "Ni", "Ni", "Ni", "Ni", "Ni", "Ni", "Ni", "Ge", "Ge", "Ge", "Ge", "Ge", "Ge", "Ge", "Ge", "Ge", "Ge", "Ge", "Ge", "Ni", "Ni", "Ni", "Ni", "Ni", "Ni", "Ni", "Ni", "Ni", "Ni", "Ni", "Ni", "Ge", "Ge", "Ge", "Ge", "Ge", "Ge", "Ge", "Ge", "Ge", "Ge", "Ge", "Ge", "Ni", "Ni", "Ni", "Ni", "Ni", "Ni", "Ni", "Ni", "Ni", "Ni", "Ni", "Ni", "Ge", "Ge", "Ge", "Ge", "Ge", "Ge", "Ge", "Ge", "Ge", "Ge", "Ge", "Ge", "Ni", "Ni", "Ni", "Ni", "Ni", "Ni", "Ni", "Ni", "Ni", "Ni", "Ni", "Ni", "Ge", "Ge", "Ge", "Ge", "Ge", "Ge", "Ge", "Ge", "Ge", "Ge", "Ge", "Ge", "Ni", "Ni", "Ni", "Ni", "Ni", "Ni"], "cartesian_positions_angstrom": [[-2.858, 5.657, -15.361], [-9.061, 7.184, -15.307], [3.333, 4.05, -15.357], [-6.705, 9.47, -15.317], [0.998, 1.762, -15.309], [-0.511, 7.908, -15.322], [-5.148, 5.604, -14.643], [-9.076, 9.518, -14.607], [-2.854, 7.953, -14.618], [1.01, 4.094, -14.634], [-1.331, 1.736, -14.632], [-6.738, 11.784, -14.556], [-1.632, 4.378, -13.92], [-11.792, 9.881, -13.676], [-5.478, 8.207, -13.683], [-9.388, 12.142, -13.675], [0.602, 6.777, -13.615], [-8.08, 6.204, -13.453], [-7.719, 8.477, -13.074], [2.266, 2.978, -13.052], [-0.224, 0.492, -13.034], [-3.873, 4.471, -13.038], [-1.741, 6.616, -13.013], [-5.702, 10.421, -12.955], [-5.974, 6.233, -12.577], [-3.547, 8.755, -12.522], [0.146, 4.764, -12.473], [-9.863, 10.195, -12.423], [-2.014, 2.589, -12.468], [-7.44, 12.574, -12.407], [-5.978, 4.03, -11.433], [2.47, 4.927, -11.301], [-7.578, 10.259, -11.234], [-9.447, 7.656, -11.224], [0.328, 2.485, -11.151], [-2.1, 4.777, -11.088], [-11.619, 9.673, -10.598], [-4.605, 9.215, -10.224], [-4.426, 4.517, -8.963], [4.312, 4.552, -8.857], [-9.267, 6.865, -8.403], [-4.606, 7.118, -8.171], [-0.054, 2.561, -8.17], [0.056, 6.561, -8.202], [-9.315, 11.267, -8.113], [-6.948, 11.613, -6.62], [-2.193, 6.976, -6.554], [-7.015, 6.972, -6.603], [2.302, 2.311, -6.534], [-2.405, 2.328, -6.505], [-11.598, 9.278, -4.92], [-2.32, 9.278, -4.92], [-6.959, 9.278, -4.92], [2.32, 4.639, -4.92], [-2.32, 4.639, -4.92], [-4.639, 9.278, -3.28], [0.0, 4.639, -3.28], [-4.639, 4.639, -3.28], [-9.278, 9.278, -3.28], [0.0, 0.0, -3.28], [-9.278, 6.959, -1.64], [0.0, 6.959, -1.64], [-4.639, 6.959, -1.64], [-9.278, 11.598, -1.64], [0.0, 2.32, -1.64], [-2.32, 6.959, 0.0], [2.32, 2.32, 0.0], [-2.32, 2.32, 0.0], [-6.959, 6.959, 0.0], [-6.959, 11.598, 0.0], [-2.32, 9.278, 1.64], [2.32, 4.639, 1.64], [-2.32, 4.639, 1.64], [-6.959, 9.278, 1.64], [-11.598, 9.278, 1.64], [0.0, 4.639, 3.28], [-9.278, 9.278, 3.28], [0.0, 0.0, 3.28], [-4.639, 4.639, 3.28], [-4.639, 9.278, 3.28], [0.0, 6.959, 4.92], [-9.278, 11.598, 4.92], [0.0, 2.32, 4.92], [-4.639, 6.959, 4.92], [-9.278, 6.959, 4.92], [2.327, 2.166, 6.454], [-6.966, 6.94, 6.656], [-6.969, 11.605, 6.627], [-2.328, 2.443, 6.466], [-2.322, 6.94, 6.621], [2.428, 4.629, 7.91], [-11.322, 9.316, 8.185], [-2.625, 4.604, 8.189], [-7.0, 9.279, 8.342], [-2.301, 9.236, 8.403], [-0.07, 4.35, 9.042], [0.176, 0.306, 9.425], [-4.654, 9.27, 10.062], [-9.76, 11.823, 10.911], [0.639, 6.459, 11.086], [-7.541, 9.849, 11.164], [-6.337, 4.209, 11.22], [-3.825, 6.199, 11.188], [-10.214, 7.877, 11.344], [-0.054, 2.478, 11.385], [4.521, 4.714, 12.375], [-1.554, 6.417, 12.449], [-5.297, 10.314, 12.449], [-3.969, 3.978, 12.481], [2.222, 2.517, 12.51], [-8.063, 7.725, 12.602], [-3.743, 8.05, 12.915], [-2.145, 2.07, 12.987], [-7.549, 12.048, 12.969], [-9.688, 9.915, 12.996], [-5.602, 6.095, 13.044], [0.375, 4.607, 13.033], [-7.849, 5.614, 13.373], [-5.991, 8.346, 13.557], [-1.958, 4.407, 13.617], [-12.054, 9.756, 13.583], [-9.808, 12.195, 13.823], [0.247, 6.821, 13.904], [-0.832, 0.918, 14.546], [-2.421, 7.105, 14.596], [-6.186, 10.975, 14.552], [1.479, 3.258, 14.617], [-4.639, 4.794, 14.67], [-8.583, 8.678, 14.646], [-0.843, 3.246, 15.302], [-4.736, 7.146, 15.309], [-10.925, 8.675, 15.311], [-8.507, 10.989, 15.296], [1.523, 5.561, 15.339], [-6.968, 4.778, 15.338], [-8.991, 6.778, 16.0], [1.06, 1.33, 15.972], [-2.739, 5.213, 16.018], [-6.633, 9.072, 15.959], [3.4, 3.681, 16.036], [-0.499, 7.509, 16.067], [-6.651, 6.739, 16.623], [-10.496, 10.602, 16.628], [-0.43, 5.16, 16.676], [-4.3, 9.071, 16.612], [-8.173, 12.921, 16.665], [-2.759, 2.874, 16.67], [-1.669, 8.73, 17.628], [-10.166, 7.951, 17.599], [-0.108, 2.524, 17.591], [-3.988, 6.418, 17.565], [-7.837, 10.269, 17.556], [2.198, 4.873, 17.61], [-3.959, 4.077, 18.258], [-7.826, 7.939, 18.24], [2.23, 2.522, 18.247], [-1.65, 6.383, 18.257], [-5.51, 10.244, 18.244], [-0.102, 0.201, 18.257], [-5.887, 6.003, 18.942], [-9.748, 9.88, 18.92], [0.287, 4.448, 18.946], [-3.584, 8.317, 18.94], [-7.449, 12.173, 18.937], [-2.026, 2.137, 18.957], [-8.234, 6.022, 19.585], [-12.1, 9.889, 19.591], [-2.049, 4.475, 19.609], [-5.917, 8.338, 19.595], [-9.784, 12.21, 19.603], [0.272, 6.791, 19.603], [-4.687, 4.794, 20.537], [-8.56, 8.666, 20.516], [1.485, 3.251, 20.533], [-2.373, 7.111, 20.527], [-6.234, 10.975, 20.524], [-0.82, 0.931, 20.538], [-7.034, 4.81, 21.175], [-10.898, 8.682, 21.173], [-0.852, 3.272, 21.196], [-4.704, 7.134, 21.179], [-8.574, 11.005, 21.18], [1.477, 5.59, 21.198], [-8.956, 6.746, 21.866], [1.089, 1.348, 21.882], [-2.765, 5.202, 21.89], [-6.642, 9.058, 21.867], [3.396, 3.66, 21.879], [-0.465, 7.509, 21.884], [-6.608, 6.71, 22.51], [-10.492, 10.597, 22.526], [-0.427, 5.175, 22.571], [-4.309, 9.047, 22.534], [-8.18, 12.926, 22.528], [-2.771, 2.869, 22.545], [-1.668, 8.726, 23.474], [-10.17, 7.953, 23.45], [-0.122, 2.531, 23.501], [-3.977, 6.386, 23.483], [-7.835, 10.28, 23.446], [2.228, 4.86, 23.512], [-3.988, 4.042, 24.144], [-7.816, 7.91, 24.056], [2.217, 2.511, 24.115], [-1.636, 6.396, 24.15], [-5.509, 10.255, 24.122], [-0.062, 0.196, 24.14]]}}, {"contact_face": "(101)", "contact_strains_percent": [4.3, -4.9], "area_angstrom2": 107.6, "formula": "Cd35Ge63Ni64Te40", "electron_barrier_eV": 0.56, "hole_barrier_eV": 0.68, "interface_energy_J_per_m2": 1.17, "rough_electron_barriers_at_the_semiconductors_upper_and_lower_faces_from_the_field_in_its_middle_eV": [0.79, 0.33], "depth_of_the_deepest_atom_whose_bonding_differs_from_the_bulks_angstrom": 3.5, "k_mesh": [4, 2, 1], "largest_force_eV_per_angstrom": 0.108, "relaxation_settled": true, "thickest_mixed_layer_angstrom": 0.0, "contact_atoms": 127, "contact_atoms_over_3.6_angstrom_from_the_semiconductors": 92, "structure_from_the_learned_potential": {"lattice_angstrom": [[4.639, 4.639, 0.0], [-13.917, 9.278, 0.0], [3.122, -0.51, 40.747]], "species": ["Ni", "Ni", "Ni", "Ni", "Ni", "Ni", "Ni", "Ni", "Ge", "Ge", "Ge", "Ge", "Ge", "Ge", "Ge", "Ge", "Ge", "Ge", "Ge", "Ge", "Ni", "Ge", "Ni", "Ni", "Ni", "Ge", "Ge", "Ni", "Ni", "Ni", "Ge", "Ni", "Te", "Te", "Te", "Te", "Te", "Cd", "Cd", "Cd", "Cd", "Cd", "Te", "Te", "Te", "Te", "Te", "Cd", "Cd", "Cd", "Cd", "Cd", "Te", "Te", "Te", "Te", "Te", "Cd", "Cd", "Cd", "Cd", "Cd", "Te", "Te", "Te", "Te", "Te", "Cd", "Cd", "Cd", "Cd", "Cd", "Te", "Te", "Te", "Te", "Te", "Cd", "Cd", "Cd", "Cd", "Cd", "Te", "Te", "Te", "Te", "Te", "Cd", "Cd", "Cd", "Cd", "Cd", "Te", "Te", "Te", "Te", "Te", "Cd", "Cd", "Cd", "Te", "Cd", "Te", "Cd", "Te", "Te", "Te", "Ni", "Ni", "Ni", "Ni", "Ni", "Ni", "Ge", "Ge", "Ge", "Ni", "Ni", "Ge", "Ge", "Ge", "Ge", "Ge", "Ge", "Ge", "Ge", "Ge", "Ge", "Ge", "Ge", "Ni", "Ni", "Ni", "Ni", "Ni", "Ni", "Ni", "Ni", "Ni", "Ni", "Ni", "Ni", "Ni", "Ni", "Ni", "Ni", "Ge", "Ge", "Ge", "Ge", "Ge", "Ge", "Ge", "Ge", "Ge", "Ge", "Ge", "Ge", "Ge", "Ge", "Ge", "Ge", "Ni", "Ni", "Ni", "Ni", "Ni", "Ni", "Ni", "Ni", "Ni", "Ni", "Ni", "Ni", "Ni", "Ni", "Ni", "Ni", "Ge", "Ge", "Ge", "Ge", "Ge", "Ge", "Ge", "Ge", "Ge", "Ge", "Ge", "Ge", "Ge", "Ge", "Ge", "Ge", "Ni", "Ni", "Ni", "Ni", "Ni", "Ni", "Ni", "Ni"], "cartesian_positions_angstrom": [[-0.543, 7.515, -15.934], [-8.574, 10.987, -16.0], [-2.678, 5.211, -15.876], [-10.845, 8.709, -15.907], [1.298, 3.524, -15.92], [-4.582, 9.258, -15.935], [-6.805, 6.97, -15.918], [-1.027, 1.201, -15.93], [-10.23, 12.714, -15.855], [-4.393, 6.845, -15.78], [-12.534, 10.388, -15.769], [-6.816, 4.593, -15.715], [-6.906, 9.303, -15.283], [1.311, 5.864, -15.138], [-1.024, 3.5, -15.075], [-9.144, 6.946, -15.077], [-3.818, 3.847, -14.194], [-1.248, 6.078, -14.048], [-9.407, 9.581, -14.094], [-7.16, 11.942, -14.1], [-9.532, 11.951, -13.775], [-0.276, 0.449, -13.667], [-1.552, 8.364, -13.618], [-3.588, 6.183, -13.589], [-11.76, 9.699, -13.612], [-3.947, 8.506, -13.608], [2.069, 2.772, -13.582], [-7.649, 7.932, -13.586], [-5.609, 10.172, -13.587], [0.456, 4.432, -13.528], [-6.001, 6.225, -13.405], [-2.037, 2.194, -13.413], [-2.372, 4.461, -11.657], [1.972, 5.149, -11.531], [-6.864, 9.21, -11.559], [-11.632, 8.818, -11.285], [-6.649, 4.476, -11.242], [4.467, 4.625, -9.984], [-4.561, 9.199, -9.89], [-9.254, 9.408, -9.906], [-0.24, 4.794, -9.766], [-4.355, 4.584, -9.638], [-0.026, 2.343, -8.327], [-9.238, 6.96, -8.309], [-9.315, 11.657, -8.204], [-4.61, 6.961, -8.151], [0.02, 6.956, -8.018], [-6.912, 11.602, -6.61], [-2.349, 6.97, -6.485], [-7.002, 6.952, -6.566], [2.273, 2.311, -6.579], [-2.202, 2.307, -6.522], [-11.598, 9.278, -4.92], [-2.32, 9.278, -4.92], [-6.959, 9.278, -4.92], [2.32, 4.639, -4.92], [-2.32, 4.639, -4.92], [-4.639, 9.278, -3.28], [0.0, 4.639, -3.28], [-4.639, 4.639, -3.28], [-9.278, 9.278, -3.28], [0.0, 0.0, -3.28], [-9.278, 6.959, -1.64], [0.0, 6.959, -1.64], [-4.639, 6.959, -1.64], [-9.278, 11.598, -1.64], [0.0, 2.32, -1.64], [-2.32, 6.959, 0.0], [2.32, 2.32, 0.0], [-2.32, 2.32, 0.0], [-6.959, 6.959, 0.0], [-6.959, 11.598, 0.0], [-2.32, 9.278, 1.64], [2.32, 4.639, 1.64], [-2.32, 4.639, 1.64], [-6.959, 9.278, 1.64], [-11.598, 9.278, 1.64], [0.0, 4.639, 3.28], [-9.278, 9.278, 3.28], [0.0, 0.0, 3.28], [-4.639, 4.639, 3.28], [-4.639, 9.278, 3.28], [0.0, 6.959, 4.92], [-9.278, 11.598, 4.92], [0.0, 2.32, 4.92], [-4.639, 6.959, 4.92], [-9.278, 6.959, 4.92], [2.325, 2.439, 6.559], [-6.962, 7.036, 6.536], [-6.962, 11.576, 6.543], [-2.369, 2.292, 6.623], [-2.329, 6.914, 6.628], [-1.588, 4.608, 8.0], [2.121, 4.632, 8.303], [-7.411, 9.29, 8.23], [-2.387, 9.361, 8.188], [-11.22, 9.26, 8.17], [-13.82, 9.33, 8.947], [-4.915, 9.242, 9.318], [-9.375, 9.082, 10.516], [0.265, 7.113, 10.59], [-2.339, 4.671, 10.646], [-4.279, 6.934, 10.974], [-6.295, 4.475, 11.006], [0.7, 2.02, 11.184], [-9.426, 12.124, 11.337], [-5.238, 10.342, 12.023], [-7.69, 10.099, 12.848], [-3.482, 8.432, 12.902], [2.479, 2.71, 12.947], [0.038, 0.283, 12.955], [-9.658, 8.064, 12.918], [-5.651, 6.189, 12.96], [-7.342, 7.77, 12.949], [-1.572, 2.085, 13.011], [0.686, 4.348, 13.04], [0.671, 6.729, 13.028], [-1.696, 4.439, 13.186], [-7.379, 12.511, 13.409], [-1.732, 6.786, 13.447], [-4.026, 4.468, 13.588], [-9.865, 10.235, 13.731], [-6.723, 4.784, 14.495], [-12.452, 10.53, 14.548], [-10.112, 12.894, 14.647], [-4.297, 7.102, 14.638], [-6.731, 9.518, 15.053], [-9.048, 7.127, 15.097], [1.381, 5.995, 15.205], [-0.936, 3.703, 15.27], [-6.63, 7.121, 15.279], [1.467, 3.556, 15.33], [-0.826, 1.31, 15.338], [-8.314, 11.256, 15.282], [-4.36, 9.383, 15.354], [-0.353, 7.643, 15.301], [-10.779, 8.717, 15.355], [-2.585, 5.438, 15.391], [-8.276, 8.736, 16.802], [-0.166, 5.285, 16.905], [-5.994, 11.044, 16.81], [-2.517, 2.9, 16.897], [-10.091, 12.762, 16.932], [-6.564, 4.707, 16.846], [-12.332, 10.514, 16.88], [-4.261, 6.982, 16.937], [-9.937, 10.37, 16.922], [-1.848, 6.956, 17.037], [-7.676, 12.738, 17.039], [-4.177, 4.574, 16.955], [1.512, 3.548, 17.653], [-4.263, 9.334, 17.632], [-0.767, 1.199, 17.642], [-6.601, 7.033, 17.587], [-6.922, 9.677, 18.524], [1.207, 6.18, 18.605], [-9.246, 7.358, 18.507], [-1.13, 3.88, 18.582], [-9.337, 12.078, 19.163], [-5.871, 3.987, 19.147], [-11.656, 9.779, 19.151], [-3.544, 6.28, 19.165], [-9.257, 9.68, 19.242], [-1.141, 6.224, 19.306], [-6.931, 12.014, 19.273], [-3.472, 3.884, 19.27], [2.92, 4.479, 19.348], [-7.513, 5.666, 19.298], [0.587, 2.152, 19.34], [-5.227, 7.94, 19.31], [-10.942, 11.391, 20.832], [-2.834, 7.887, 20.826], [-13.272, 9.055, 20.834], [-5.149, 5.585, 20.832], [1.215, 6.143, 20.912], [-9.217, 7.323, 20.844], [-1.087, 3.854, 20.908], [-6.886, 9.651, 20.847], [1.303, 3.75, 21.032], [-4.492, 9.568, 20.95], [-1.013, 1.45, 21.029], [-6.819, 7.245, 21.004], [-1.124, 6.178, 21.638], [-6.908, 11.984, 21.599], [-3.437, 3.858, 21.584], [-9.228, 9.671, 21.553], [-9.585, 12.333, 22.534], [-6.076, 4.193, 22.512], [-11.877, 10.0, 22.508], [-3.789, 6.52, 22.535], [1.944, 5.428, 23.164], [-8.499, 6.639, 23.16], [-0.409, 3.148, 23.224], [-6.195, 8.912, 23.133], [1.993, 3.026, 23.325], [-3.775, 8.873, 23.177], [-0.274, 0.758, 23.292], [-6.12, 6.514, 23.308], [0.293, 7.142, 23.3], [-10.134, 8.317, 23.265], [-2.109, 4.776, 23.323], [-7.873, 10.584, 23.266]]}, "structure_relaxed_in_r2scan": {"lattice_angstrom": [[4.639, 4.639, 0.0], [-13.917, 9.278, 0.0], [3.082, -0.466, 40.763]], "species": ["Ni", "Ni", "Ni", "Ni", "Ni", "Ni", "Ni", "Ni", "Ge", "Ge", "Ge", "Ge", "Ge", "Ge", "Ge", "Ge", "Ge", "Ge", "Ge", "Ge", "Ni", "Ge", "Ni", "Ni", "Ni", "Ge", "Ge", "Ni", "Ni", "Ni", "Ge", "Ni", "Te", "Te", "Te", "Te", "Te", "Cd", "Cd", "Cd", "Cd", "Cd", "Te", "Te", "Te", "Te", "Te", "Cd", "Cd", "Cd", "Cd", "Cd", "Te", "Te", "Te", "Te", "Te", "Cd", "Cd", "Cd", "Cd", "Cd", "Te", "Te", "Te", "Te", "Te", "Cd", "Cd", "Cd", "Cd", "Cd", "Te", "Te", "Te", "Te", "Te", "Cd", "Cd", "Cd", "Cd", "Cd", "Te", "Te", "Te", "Te", "Te", "Cd", "Cd", "Cd", "Cd", "Cd", "Te", "Te", "Te", "Te", "Te", "Cd", "Cd", "Cd", "Te", "Cd", "Te", "Cd", "Te", "Te", "Te", "Ni", "Ni", "Ni", "Ni", "Ni", "Ni", "Ge", "Ge", "Ge", "Ni", "Ni", "Ge", "Ge", "Ge", "Ge", "Ge", "Ge", "Ge", "Ge", "Ge", "Ge", "Ge", "Ge", "Ni", "Ni", "Ni", "Ni", "Ni", "Ni", "Ni", "Ni", "Ni", "Ni", "Ni", "Ni", "Ni", "Ni", "Ni", "Ni", "Ge", "Ge", "Ge", "Ge", "Ge", "Ge", "Ge", "Ge", "Ge", "Ge", "Ge", "Ge", "Ge", "Ge", "Ge", "Ge", "Ni", "Ni", "Ni", "Ni", "Ni", "Ni", "Ni", "Ni", "Ni", "Ni", "Ni", "Ni", "Ni", "Ni", "Ni", "Ni", "Ge", "Ge", "Ge", "Ge", "Ge", "Ge", "Ge", "Ge", "Ge", "Ge", "Ge", "Ge", "Ge", "Ge", "Ge", "Ge", "Ni", "Ni", "Ni", "Ni", "Ni", "Ni", "Ni", "Ni"], "cartesian_positions_angstrom": [[-0.544, 7.519, -15.969], [-8.585, 11.015, -15.969], [-2.686, 5.196, -15.857], [-10.839, 8.722, -15.932], [1.319, 3.505, -15.928], [-4.586, 9.244, -15.951], [-6.804, 6.958, -15.945], [-1.033, 1.201, -15.947], [-10.231, 12.732, -15.828], [-4.4, 6.838, -15.78], [-12.529, 10.372, -15.8], [-6.82, 4.584, -15.726], [-6.931, 9.3, -15.288], [1.295, 5.89, -15.136], [-0.991, 3.482, -15.091], [-9.128, 6.937, -15.069], [-3.829, 3.8, -14.17], [-1.26, 6.103, -14.024], [-9.452, 9.636, -14.08], [-7.085, 11.912, -14.176], [-9.423, 12.1, -13.738], [-0.271, 0.585, -13.639], [-1.522, 8.407, -13.622], [-3.647, 6.134, -13.605], [-11.834, 9.59, -13.613], [-3.916, 8.494, -13.607], [2.125, 2.722, -13.589], [-7.661, 7.946, -13.587], [-5.601, 10.127, -13.607], [0.497, 4.41, -13.571], [-6.031, 6.244, -13.37], [-2.019, 2.207, -13.417], [-2.392, 4.482, -11.675], [1.981, 5.106, -11.551], [-6.893, 9.254, -11.579], [-11.692, 8.709, -11.254], [-6.651, 4.469, -11.228], [4.456, 4.645, -9.943], [-4.576, 9.21, -9.91], [-9.315, 9.416, -9.912], [-0.257, 4.811, -9.782], [-4.351, 4.58, -9.628], [-0.031, 2.365, -8.319], [-9.238, 6.964, -8.307], [-9.328, 11.65, -8.19], [-4.607, 6.965, -8.163], [0.02, 6.954, -8.011], [-6.912, 11.6, -6.608], [-2.356, 6.971, -6.485], [-6.999, 6.951, -6.568], [2.264, 2.31, -6.57], [-2.206, 2.309, -6.515], [-11.598, 9.278, -4.92], [-2.32, 9.278, -4.92], [-6.959, 9.278, -4.92], [2.32, 4.639, -4.92], [-2.32, 4.639, -4.92], [-4.639, 9.278, -3.28], [0.0, 4.639, -3.28], [-4.639, 4.639, -3.28], [-9.278, 9.278, -3.28], [0.0, 0.0, -3.28], [-9.278, 6.959, -1.64], [0.0, 6.959, -1.64], [-4.639, 6.959, -1.64], [-9.278, 11.598, -1.64], [0.0, 2.32, -1.64], [-2.32, 6.959, 0.0], [2.32, 2.32, 0.0], [-2.32, 2.32, 0.0], [-6.959, 6.959, 0.0], [-6.959, 11.598, 0.0], [-2.32, 9.278, 1.64], [2.32, 4.639, 1.64], [-2.32, 4.639, 1.64], [-6.959, 9.278, 1.64], [-11.598, 9.278, 1.64], [0.0, 4.639, 3.28], [-9.278, 9.278, 3.28], [0.0, 0.0, 3.28], [-4.639, 4.639, 3.28], [-4.639, 9.278, 3.28], [0.0, 6.959, 4.92], [-9.278, 11.598, 4.92], [0.0, 2.32, 4.92], [-4.639, 6.959, 4.92], [-9.278, 6.959, 4.92], [2.323, 2.462, 6.553], [-6.962, 7.049, 6.537], [-6.962, 11.575, 6.543], [-2.369, 2.293, 6.621], [-2.331, 6.94, 6.625], [-1.627, 4.622, 7.979], [2.109, 4.642, 8.309], [-7.435, 9.295, 8.231], [-2.375, 9.386, 8.188], [-11.241, 9.268, 8.173], [-13.839, 9.287, 8.929], [-4.919, 9.239, 9.26], [-9.474, 8.993, 10.527], [0.242, 7.1, 10.595], [-2.416, 4.637, 10.618], [-4.262, 6.948, 10.991], [-6.314, 4.493, 11.026], [0.667, 2.11, 11.186], [-9.388, 12.076, 11.371], [-5.212, 10.323, 11.993], [-7.648, 10.145, 12.886], [-3.464, 8.422, 12.902], [2.472, 2.69, 12.946], [0.083, 0.304, 12.93], [-9.654, 8.033, 12.923], [-5.642, 6.186, 12.973], [-7.329, 7.77, 12.959], [-1.58, 2.026, 13.031], [0.711, 4.349, 13.049], [0.688, 6.715, 13.037], [-1.688, 4.405, 13.167], [-7.342, 12.566, 13.363], [-1.705, 6.751, 13.443], [-4.014, 4.452, 13.561], [-9.837, 10.212, 13.726], [-6.716, 4.771, 14.473], [-12.419, 10.511, 14.544], [-10.126, 12.923, 14.616], [-4.266, 7.089, 14.619], [-6.707, 9.517, 15.072], [-9.015, 7.098, 15.076], [1.396, 5.996, 15.231], [-0.918, 3.672, 15.244], [-6.598, 7.12, 15.287], [1.477, 3.551, 15.347], [-0.816, 1.296, 15.371], [-8.289, 11.27, 15.256], [-4.337, 9.366, 15.384], [-0.333, 7.634, 15.3], [-10.748, 8.686, 15.376], [-2.571, 5.402, 15.39], [-8.289, 8.704, 16.803], [-0.185, 5.245, 16.888], [-5.962, 11.056, 16.816], [-2.489, 2.933, 16.901], [-10.077, 12.779, 16.909], [-6.547, 4.698, 16.833], [-12.336, 10.507, 16.877], [-4.262, 6.986, 16.923], [-9.924, 10.376, 16.904], [-1.848, 6.946, 17.02], [-7.663, 12.729, 17.032], [-4.173, 4.582, 16.953], [1.524, 3.542, 17.668], [-4.249, 9.32, 17.648], [-0.759, 1.196, 17.667], [-6.584, 7.017, 17.61], [-6.926, 9.672, 18.501], [1.191, 6.193, 18.571], [-9.245, 7.37, 18.522], [-1.131, 3.887, 18.588], [-9.342, 12.089, 19.166], [-5.861, 3.98, 19.147], [-11.642, 9.771, 19.155], [-3.542, 6.278, 19.164], [-9.252, 9.708, 19.283], [-1.145, 6.226, 19.326], [-6.948, 12.007, 19.285], [-3.47, 3.883, 19.302], [2.915, 4.477, 19.36], [-7.52, 5.648, 19.318], [0.602, 2.146, 19.357], [-5.212, 7.947, 19.336], [-10.949, 11.385, 20.836], [-2.833, 7.901, 20.814], [-13.276, 9.074, 20.824], [-5.159, 5.588, 20.827], [1.214, 6.149, 20.891], [-9.212, 7.343, 20.847], [-1.087, 3.851, 20.904], [-6.894, 9.642, 20.833], [1.299, 3.76, 21.035], [-4.5, 9.581, 20.974], [-1.023, 1.458, 21.036], [-6.821, 7.25, 21.007], [-1.123, 6.18, 21.651], [-6.907, 11.98, 21.596], [-3.437, 3.854, 21.612], [-9.218, 9.673, 21.607], [-9.583, 12.344, 22.53], [-6.09, 4.207, 22.509], [-11.894, 10.009, 22.513], [-3.797, 6.532, 22.518], [1.92, 5.444, 23.185], [-8.505, 6.635, 23.187], [-0.411, 3.158, 23.245], [-6.188, 8.943, 23.158], [1.996, 3.047, 23.33], [-3.771, 8.865, 23.191], [-0.293, 0.753, 23.304], [-6.122, 6.534, 23.331], [0.266, 7.148, 23.316], [-10.175, 8.29, 23.276], [-2.115, 4.794, 23.337], [-7.85, 10.635, 23.296]]}}], "notes_on_the_results": {"notes": ["in cells 1, 2 and 3 the two interfaces together are rich in the semiconductor's anions, as the search could choose among a face's endings and add atoms; a real contact with fewer to draw on could have another barrier", "the search could add or remove atoms at the chemical potentials given, as if from a reservoir, and the interface energy includes what that gained; had the two crystals been their only source, with pure elements left over, the same cells would give 1.56 J/m², or less if those elements reacted in turn", "the calculated gap is 0.2 to 0.4 eV narrower than the measured one"]}, "run_times": ["structure search with the learned potential PET-MAD, 4 runs (183 to 207 atoms): 719 to 2,118 s each on 16 vCPUs (AMD EPYC, Intel Xeon).", "r²SCAN relaxation in our DFT code, 3 runs (185 to 207 atoms): 220 to 558 s each on 60 vCPUs (AMD EPYC, Intel Xeon).", "r²SCAN single point in our DFT code (185 atoms): 1,212 s on 60 vCPUs (AMD EPYC).", "r²SCAN single point in our DFT code, 2 runs (202 to 207 atoms): 237 to 647 s each on 60 vCPUs (AMD EPYC, Intel Xeon)."]}